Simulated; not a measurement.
{"formula": "Y3Ga5O12", "space_group": "Ia-3d", "property": "point defect", "of": {"defect": "F on O's site"}, "method": {"name": "HSE06 supercell at one k-point, with the atoms held where r²SCAN left them after a search in PBEsol, and corrected for its size", "program": "VASP 6.6.1, with our DFT code for the band gap and the permittivities, and pydefect 0.10.1 for the correction", "known_error": "Twenty donors' levels were 0.13 eV from measured ones on average, but the eight deeper than 0.1 eV were 0.3 off and the worst 1.2."}, "notes": ["Charges from +1 to −1 were calculated, in a supercell of 80 atoms whose images lie 10.6 Å apart. There, at one mean-value k-point, away from Γ, VASP relaxed nine defect structures with PBEsol, and then, with r²SCAN, the best at each charge that the defect held. A relaxation stops, often at its first step in the second functional, once it is predicted to gain under 4 meV more in the first or 8 meV in the second, and that gain is counted. One that runs out of steps may have up to 50 meV left. The size correction (after Kumagai and Oba) uses a static permittivity of 12.5.", "Only the nearest neighbours are listed, so longer bonds may be left out.", "The remaining notes are on the crystal's structure and ground state.", "The gap in r²SCAN is typically 20 to 30% too narrow, by our tests."], "caution": "Some of these results are doubtful; see the notes after them.", "values": {"host_band_gap_eV": 5.35, "stable_charges": [1, -1], "further_charges_may_be_stable": true, "transition_levels": [{"charges": "+1/-1", "above_valence_band_eV": 5.22, "below_conduction_band_eV": 0.12}]}, "structure": {"cell": {"a": 12.282}, "sites": [["Y", "24c", 0.125, 0, 0.25], ["Ga", "16a", 0, 0, 0], ["Ga", "24d", 0.375, 0, 0.25], ["O", "96h", 0.0276, 0.0552, 0.6499]], "relaxed_in": "r²SCAN", "starting_structure": "a measured one from the Crystallography Open Database"}, "ground_state": {"method": "r²SCAN", "program": "our DFT code", "energy_above_hull_meV_per_atom": 0, "magnetic_order": "none"}, "notes_on_the_results": {"notes": ["VASP then ran HSE06 on three of the defect's structures and on the perfect cell, with the atoms held. Those are the states that were stable in r²SCAN or might become so, and the hybrid hasn't tested any other charge. The valence-band top is the perfect cell's highest level, moved by r²SCAN's step from its k-point to the true top, and the gap of 5.3 eV is HSE06's by our DFT code.", "As the Fermi level rises through the gap, the defect's charge goes from +1 to −1. (+1/−1) lies 5.22 eV above the valence-band top and 0.12 eV below the conduction-band bottom. It takes more than one electron at once, but there the charge 0 lies 0.09 eV higher by a hydrogen-like estimate, so near that a negative U isn't shown.", "Counting from the valence-band top, the study from r²SCAN's energies, in the same gap, has (+1/0) at 5.10 eV; (0/−1) unsettled at 5.18 eV. That study's energy at a charge of 0 isn't plain r²SCAN's, whose self-interaction tends to spread a carrier. The trapped electron's energy is taken from its orbital, as calculated in the same structure without that carrier. Not all of that study's levels are settled.", "At a charge of +1, it has 2 Ga at 1.94 to 2.19 Å and 2 Y at 2.45 to 2.64 Å, where O had 2 Ga at 1.84 to 1.99 Å and 2 Y at 2.34 to 2.44 Å. At a charge of −1, it has 1 Ga at 2.06 Å and 2 Y at 2.32 to 2.52 Å, where O had 2 Ga at 1.84 to 1.99 Å and 2 Y at 2.34 to 2.44 Å (of which 1 Ga is now 2.87 Å away), and one Ga atom has moved 1.0 Å away from the defect's site.", "At a charge of −1 the extra electrons spread widely from each of the search's usual starting structures that settled in PBEsol, whose conduction band lies too low. So four distorted starting structures were relaxed again at a k-point where that band lies 1.09 eV higher. The lowest structure that kept those electrons localised was relaxed in r²SCAN at the usual k-point, and kept them there too.", "A charge of 0 came out stable in r²SCAN, and here its energy is only an estimate, so the level that skips it may be false.", "HSE06 often makes so wide a gap too narrow, by a few tenths of an eV or, in the widest, by over 2 eV, so levels may lie further from one edge or both than is given, and one just inside the true gap may be missed."]}, "run_times": {"this_property": ["Our DFT code, r²SCAN single point (80 atoms, 3×3×3 k-mesh): 10 s on 16 vCPUs (AMD EPYC).", "Our DFT code, HSE06 single point (80 atoms, 2×2×2 k-mesh): 2.6 min on 32 vCPUs (AMD EPYC).", "Our DFT code, r²SCAN single point with band energies (80 atoms, 3×3×3 k-mesh, bands at 4 k-points): 16 s on 16 vCPUs (AMD EPYC).", "Our DFT code, r²SCAN DFPT Γ-point phonons, permittivity and Born charges with their ground state (80 atoms, 3×3×3 k-mesh, further k-points of its own for the field's response): 7.0 min on 16 vCPUs (AMD EPYC).", "pydefect, finite-size charge corrections, 15 runs: 2 to 4 s each on 4 vCPUs (AMD EPYC), summing to 35 s.", "Its runs, timed or not, include those on the perfect crystal, and the semilocal search for the defect's structures."]}}